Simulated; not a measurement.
{"material": "amorphous In₈₈Zn₁₂ oxide", "family": "amorphous oxide semiconductors", "design": {"base": "In", "second": "Zn", "second_percent": 12, "third": null, "third_percent": 0, "fourth": null, "fourth_percent": 0}, "nominal_atomic_percent": {"In": 36.07, "O": 59.02, "Zn": 4.92}, "method": "One cell of this glass, which learned potentials quenched from the melt and DFT then relaxed. One cell's values scatter about the glass's. Springs kept the hot anions from pairing. So fast a quench leaves more disorder than a real glass has, and the composition may really crystallise or unmix. VASP then calculated the cells in r²SCAN+rVV10 at one k-point, without spin. A cell counts as relaxed if no force is over 0.15 eV/Å. A learned potential proposes how the ions follow a strain or a field, and directions in which it slides are pinned. That can leave one cell's modulus a fifth too high. The moduli are Voigt's averages, an upper bound. Neighbours are counted within 1.32 times the cation's usual distance to its three nearest anions, and their means are over the cations. The mean bond length averages each kind of bond's median. The formation energy is from the elements' crystals and molecules, whose runs had their own cutoff and k-meshes, with no correction. The electrons' responses are plain r²SCAN's. The spectrum is of independent electrons on a finer mesh, with the empty bands raised by HSE06's shift. Tauc's line is fitted where α is 30,000 to 200,000 per cm, and no gap is given where it ends well below the cells' lowest transitions. The index is at 633 nm, from ε∞ in a finite field, with that spectrum's dispersion.", "check_against_measurements": {"summary": "Against measurements on dense films and bulk glasses of oxides and oxynitrides, this method's mean error, and its root-mean-square error in a change, were: density 1% low and 5% (45 cases); Young's modulus 18% low and 21% (29 cases); index 1% high and 3% (34 cases); dielectric constant κ 3% low and 37% (76 cases); Tauc gap 13% low and 23% (31 cases, and 1 with no value). Over amorphous materials of all sorts, they were 1% high and 2% for 50 bond lengths, and 1% high and 13% for 53 coordination numbers. No formation energy or thermal conductivity was compared.", "properties": {"density": {"bar": "met", "least_change_taken_as_resolved": "12%"}, "Young's modulus": {"bar": "missed, with an error in a change of 21% (23% among films), against a bar of 11% and 64% for predicting no change", "least_change_taken_as_resolved": "26%"}, "refractive index": {"bar": "missed, with an error in a change of 4.1% among films, against a bar of 3.5% and 19% for predicting no change", "least_change_taken_as_resolved": "7%"}, "dielectric constant κ": {"bar": "missed, with an error in a change of 37% (45% among films), against a bar of 15% and 90% for predicting no change", "least_change_taken_as_resolved": "57%"}, "mean bond length": {"bar": "missed, with an error in a change of 2.7% among films, against a bar of 2% and 22% for predicting no change", "least_change_taken_as_resolved": "4%"}, "mean coordination number": {"bar": "missed, with an error in a change of 13% (15% among films), against a bar of 10% and 69% for predicting no change", "least_change_taken_as_resolved": "17%"}}}, "atoms_in_the_cell": {"In": 36, "O": 59, "Zn": 5}, "density_g_per_cm3": 6.883, "youngs_modulus_gpa": 120.045, "mean_coordination": 5.561, "mean_bond_length_angstrom": 2.148, "formation_energy_ev_per_atom": -1.769, "bulk_modulus_gpa": 120.33, "shear_modulus_gpa": 45.004, "failures": [], "structure_from_the_learned_potential": {"cubic_cell_side_angstrom": 10.956, "positions_angstrom": {"In": [[9.797, 5.011, 6.232], [4.878, 4.513, 2.634], [6.766, 10.135, 8.85], [1.078, 10.44, 2.508], [6.821, 8.588, 6.044], [7.872, 2.426, 8.552], [9.006, 7.108, 8.684], [1.928, 3.243, 2.632], [5.532, 2.486, 0.14], [1.64, 10.395, 8.027], [9.752, 7.664, 3.803], [6.931, 0.948, 5.687], [9.618, 10.172, 6.777], [4.153, 6.736, 5.469], [5.406, 7.217, 10.869], [1.086, 7.377, 6.823], [0.808, 8.116, 10.603], [10.823, 2.041, 5.313], [10.75, 5.443, 1.227], [10.51, 3.972, 9.171], [10.113, 2.117, 1.22], [3.669, 9.959, 10.944], [4.068, 0.826, 2.659], [2.056, 1.789, 10.323], [2.941, 4.936, 10.207], [7.7, 5.06, 0.183], [7.001, 5.465, 5.052], [6.066, 5.574, 8.141], [3.959, 10.239, 5.442], [2.753, 7.065, 2.106], [4.654, 1.629, 8.187], [9.673, 10.876, 10.08], [6.186, 8.031, 2.904], [8.948, 10.848, 3.332], [8.022, 3.186, 3.169], [4.653, 3.113, 5.435]], "O": [[8.095, 8.773, 7.697], [3.268, 0.399, 9.142], [8.536, 0.394, 8.174], [0.067, 8.921, 7.669], [6.252, 1.233, 9.514], [2.619, 7.175, 4.163], [5.335, 7.5, 7.074], [3.885, 2.761, 1.881], [8.107, 1.382, 2.051], [5.421, 6.221, 3.75], [9.262, 4.011, 1.655], [0.676, 3.909, 5.67], [8.783, 1.698, 4.676], [10.533, 9.638, 3.881], [1.42, 6.173, 0.02], [9.5, 3.278, 7.468], [3.3, 2.435, 6.833], [3.255, 4.077, 4.137], [1.289, 5.258, 2.651], [6.316, 2.447, 6.953], [0.343, 0.436, 6.469], [6.222, 3.585, 4.104], [7.852, 10.009, 10.652], [1.661, 8.709, 1.439], [2.493, 0.424, 1.06], [8.077, 10.2, 5.301], [4.3, 6.236, 9.284], [5.073, 1.026, 4.588], [0.993, 3.111, 0.677], [7.049, 6.903, 1.251], [7.663, 9.454, 2.361], [5.236, 8.822, 4.631], [9.914, 7.268, 1.815], [9.832, 8.498, 10.163], [6.731, 3.957, 9.529], [2.501, 5.889, 6.637], [7.135, 6.671, 9.632], [2.826, 9.086, 6.798], [2.718, 10.76, 3.829], [7.763, 7.46, 4.477], [5.235, 0.458, 0.999], [10.681, 6.02, 7.935], [10.871, 6.663, 5.207], [5.254, 4.992, 6.273], [4.014, 5.666, 1.058], [5.165, 9.041, 9.706], [3.874, 3.0, 9.961], [10.318, 0.014, 1.286], [8.818, 4.7, 4.409], [9.585, 5.448, 10.326], [0.454, 1.842, 3.235], [2.415, 8.795, 9.524], [7.921, 5.873, 6.993], [5.627, 10.623, 6.993], [1.576, 3.717, 8.978], [4.494, 8.415, 1.461], [0.618, 0.42, 9.548], [6.509, 3.816, 1.404], [9.417, 2.266, 10.156]], "Zn": [[8.531, 8.302, 0.804], [7.039, 10.904, 1.157], [2.095, 3.964, 7.091], [3.949, 8.145, 8.337], [1.576, 5.482, 4.599]]}}, "structure_relaxed_by_dft": {"cubic_cell_side_angstrom": 10.925, "positions_angstrom": {"In": [[9.779, 5.006, 6.208], [4.86, 4.501, 2.623], [6.742, 10.097, 8.82], [1.071, 10.408, 2.515], [6.793, 8.574, 6.028], [7.858, 2.413, 8.522], [8.985, 7.08, 8.656], [1.914, 3.233, 2.639], [5.53, 2.47, 0.144], [1.638, 10.368, 8.003], [9.714, 7.634, 3.783], [6.92, 0.949, 5.673], [9.6, 10.13, 6.733], [4.128, 6.723, 5.463], [5.392, 7.197, 10.841], [1.097, 7.366, 6.805], [0.798, 8.084, 10.577], [10.774, 2.047, 5.32], [10.731, 5.414, 1.212], [10.486, 3.959, 9.134], [10.081, 2.103, 1.214], [3.646, 9.927, 10.919], [4.051, 0.826, 2.654], [2.047, 1.791, 10.29], [2.938, 4.917, 10.177], [7.684, 5.049, 0.189], [6.973, 5.449, 5.043], [6.05, 5.553, 8.121], [3.941, 10.216, 5.434], [2.753, 7.054, 2.117], [4.639, 1.636, 8.174], [9.644, 10.826, 10.042], [6.163, 8.012, 2.898], [8.93, 10.813, 3.312], [7.999, 3.182, 3.155], [4.637, 3.097, 5.42]], "O": [[8.082, 8.743, 7.668], [3.259, 0.396, 9.117], [8.513, 0.39, 8.126], [0.068, 8.896, 7.656], [6.245, 1.222, 9.489], [2.594, 7.18, 4.167], [5.332, 7.47, 7.056], [3.868, 2.755, 1.865], [8.07, 1.382, 2.038], [5.381, 6.209, 3.738], [9.236, 4.002, 1.644], [0.682, 3.906, 5.643], [8.754, 1.698, 4.664], [10.511, 9.605, 3.9], [1.416, 6.144, 0.002], [9.489, 3.249, 7.418], [3.274, 2.396, 6.802], [3.243, 4.065, 4.131], [1.299, 5.256, 2.638], [6.291, 2.447, 6.936], [0.355, 0.443, 6.465], [6.203, 3.578, 4.093], [7.822, 9.975, 10.616], [1.665, 8.692, 1.434], [2.47, 0.436, 1.064], [8.054, 10.165, 5.268], [4.285, 6.217, 9.252], [5.071, 1.025, 4.563], [0.981, 3.123, 0.677], [7.032, 6.875, 1.264], [7.649, 9.42, 2.355], [5.21, 8.807, 4.612], [9.901, 7.245, 1.796], [9.802, 8.484, 10.121], [6.72, 3.945, 9.5], [2.5, 5.871, 6.635], [7.113, 6.66, 9.609], [2.813, 9.04, 6.77], [2.699, 10.738, 3.834], [7.73, 7.431, 4.468], [5.206, 0.448, 0.99], [10.671, 5.996, 7.916], [10.83, 6.662, 5.203], [5.226, 4.969, 6.264], [4.004, 5.656, 1.048], [5.147, 9.014, 9.682], [3.881, 2.993, 9.924], [10.279, 10.921, 1.291], [8.797, 4.698, 4.385], [9.56, 5.438, 10.285], [0.432, 1.835, 3.229], [2.402, 8.768, 9.494], [7.907, 5.844, 6.982], [5.61, 10.583, 6.967], [1.581, 3.684, 8.95], [4.479, 8.401, 1.466], [0.613, 0.422, 9.525], [6.492, 3.807, 1.404], [9.388, 2.261, 10.121]], "Zn": [[8.504, 8.277, 0.79], [7.01, 10.866, 1.151], [2.101, 3.951, 7.064], [3.937, 8.115, 8.317], [1.56, 5.472, 4.586]]}}, "run_times": ["melt and quench on the learned potential PET-MAD-S 1.6, 4 runs (100 atoms): 2,881 to 4,192 s each on 16 vCPUs (AMD EPYC, Intel Xeon).", "r²SCAN+rVV10 relaxation in VASP, 6 runs (100 atoms): 747 to 2,063 s each on 16 vCPUs (AMD EPYC).", "r²SCAN response to a field in VASP, 4 runs (100 atoms): 2,029 to 3,597 s each on 16 vCPUs (AMD EPYC, Intel Xeon).", "r²SCAN+rVV10 force constants in VASP, 4 runs (100 atoms): 1,388 to 2,187 s each on 16 vCPUs (AMD EPYC, Intel Xeon).", "r²SCAN+rVV10 elastic constants in VASP, 6 runs (100 atoms): 2,303 to 2,592 s each on 16 vCPUs (AMD EPYC, Intel Xeon).", "HSE06 levels in VASP, 4 runs (100 atoms): 262 to 438 s each on 16 vCPUs (AMD EPYC, Intel Xeon).", "r²SCAN optical spectrum in VASP, 4 runs (100 atoms): 1,428 to 2,458 s each on 16 vCPUs (AMD EPYC, Intel Xeon).", "melt and quench on the learned potential PET-MAD-S 1.6 (with VASP's single points, to correct its pressure), 2 runs (100 atoms): 7,014 to 7,549 s each on 16 vCPUs (AMD EPYC)."]}